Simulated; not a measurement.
{"series": "Ions by the loss of Cl from HfF₃₋ₙClₙ, in the gas", "what_changes": "the number of F ligands that Cl replaces, n", "about": "These values are gathered from the members' own records, and the series may have further members that aren't given here. A pair of members is compared in the methods that have both. The methods disagree on it if two put it in opposite orders, each by more than any stated margin, and it's otherwise too close to tell if one is within that margin. Signs are counted likewise. A percentage is null where the mean size is within the margin. Agreement between methods doesn't show that they're right.", "quantities": [{"quantity": "the threshold at 0 K of dissociative attachment, with the electron on what is lost, in eV", "methods_and_checks": ["A threshold is the least energy that an electron has to bring for the parts at rest, with no barrier or resonance calculated, and a negative one means that the step gives out energy. Single points in PySCF, in a triple-zeta basis with diffuse functions (quadruple zeta for CCSD(T)), on ωB97X-D3(BJ) structures, with a shared spin–orbit shift and, unless the value is vertical, zero-point energy. A member may never have been made. Each ion has the lowest form that any start reached. Other isomers weren't searched for, and may lie lower. Thresholds of attachment aren't checked against measurements."], "members": [{"member": "e⁻ + HfF2Cl → HfF2 + Cl⁻", "ωB97M-V": 1.41, "PBE0-D3(BJ)": 1.72, "r²SCAN-D4": 1.8, "B2GP-PLYP-D3(BJ)": 1.59, "CCSD(T)": 1.38}, {"member": "e⁻ + HfFCl2 → HfFCl + Cl⁻", "note": "In the reference determinant of CCSD(T), HfFCl is a mixture of spins (⟨S²⟩ is 0.48, against 0.00 for a pure singlet), which makes CCSD(T) less sure.", "ωB97M-V": 1.5, "PBE0-D3(BJ)": 1.74, "r²SCAN-D4": 1.86, "B2GP-PLYP-D3(BJ)": 1.69, "CCSD(T)": 1.57}, {"member": "e⁻ + HfCl3 → HfCl2 + Cl⁻", "note": "In the reference determinant of CCSD(T), HfCl2 is a mixture of spins (⟨S²⟩ is 0.51, against 0.00 for a pure singlet), which makes CCSD(T) and B2GP-PLYP-D3(BJ) less sure.", "ωB97M-V": 1.46, "PBE0-D3(BJ)": 1.72, "r²SCAN-D4": 1.85, "B2GP-PLYP-D3(BJ)": 1.7, "CCSD(T)": 1.57}], "agreement": {"margin": 0.05, "all methods": {"on_each_member's_sign": {"agree": 3, "disagree": 0}, "on_each_pair's_order": {"agree": 0, "disagree": 0, "too_close_to_tell": 3}}, "PBE0-D3(BJ) against ωB97M-V": {"on_each_member's_sign": {"agree": 3, "disagree": 0}, "on_each_pair's_order": {"agree": 0, "disagree": 0, "too_close_to_tell": 3}, "mean_difference": 0.27, "mean_absolute_difference_as_percent_of_the_mean_size": 18.5, "mean_absolute_difference_in_changes_between_members_as_percent_of_their_mean_size": 77.8}, "r²SCAN-D4 against ωB97M-V": {"on_each_member's_sign": {"agree": 3, "disagree": 0}, "on_each_pair's_order": {"agree": 1, "disagree": 0, "too_close_to_tell": 2}, "mean_difference": 0.38, "mean_absolute_difference_as_percent_of_the_mean_size": 26.1, "mean_absolute_difference_in_changes_between_members_as_percent_of_their_mean_size": 33.3}, "B2GP-PLYP-D3(BJ) against ωB97M-V": {"on_each_member's_sign": {"agree": 3, "disagree": 0}, "on_each_pair's_order": {"agree": 1, "disagree": 0, "too_close_to_tell": 2}, "mean_difference": 0.203, "mean_absolute_difference_as_percent_of_the_mean_size": 14.0, "mean_absolute_difference_in_changes_between_members_as_percent_of_their_mean_size": 66.7}, "CCSD(T) against ωB97M-V": {"on_each_member's_sign": {"agree": 3, "disagree": 0}, "on_each_pair's_order": {"agree": 1, "disagree": 0, "too_close_to_tell": 2}, "mean_difference": 0.05, "mean_absolute_difference_as_percent_of_the_mean_size": 4.8, "mean_absolute_difference_in_changes_between_members_as_percent_of_their_mean_size": 155.6}}}, {"quantity": "the threshold at 0 K of dissociative ionisation, in eV", "methods_and_checks": ["A threshold is the least energy that an electron has to bring for the parts at rest, with no barrier or resonance calculated, and a negative one means that the step gives out energy. Single points in PySCF, in a triple-zeta basis with diffuse functions (quadruple zeta for CCSD(T)), on ωB97X-D3(BJ) structures, with a shared spin–orbit shift and, unless the value is vertical, zero-point energy. A member may never have been made. Each ion has the lowest form that any start reached. Other isomers weren't searched for, and may lie lower. The check that follows covers only the members that are marked as within it. On 16 measured thresholds of dissociative ionisation (of halomethanes, three hydrides and three carbonyls), ωB97M-V is off by a mean of 0.25 eV (2.1%), which passes the limit of 3% that was set beforehand, as do its trends."], "members": [{"member": "e⁻ + HfF2Cl → HfF2⁺ + Cl + 2 e⁻", "ωB97M-V": 12.77, "PBE0-D3(BJ)": 12.76, "r²SCAN-D4": 12.85, "B2GP-PLYP-D3(BJ)": 12.78, "CCSD(T)": 12.77}, {"member": "e⁻ + HfFCl2 → HfFCl⁺ + Cl + 2 e⁻", "ωB97M-V": 12.75, "PBE0-D3(BJ)": 12.7, "r²SCAN-D4": 12.81, "B2GP-PLYP-D3(BJ)": 12.74, "CCSD(T)": 12.75}, {"member": "e⁻ + HfCl3 → HfCl2⁺ + Cl + 2 e⁻", "ωB97M-V": 12.71, "PBE0-D3(BJ)": 12.64, "r²SCAN-D4": 12.76, "B2GP-PLYP-D3(BJ)": 12.68, "CCSD(T)": 12.71}], "agreement": {"margin": 0.05, "all methods": {"on_each_member's_sign": {"agree": 3, "disagree": 0}, "on_each_pair's_order": {"agree": 1, "disagree": 0, "too_close_to_tell": 2}}, "PBE0-D3(BJ) against ωB97M-V": {"on_each_member's_sign": {"agree": 3, "disagree": 0}, "on_each_pair's_order": {"agree": 1, "disagree": 0, "too_close_to_tell": 2}, "mean_difference": -0.0433, "mean_absolute_difference_as_percent_of_the_mean_size": 0.3, "mean_absolute_difference_in_changes_between_members_as_percent_of_their_mean_size": null}, "r²SCAN-D4 against ωB97M-V": {"on_each_member's_sign": {"agree": 3, "disagree": 0}, "on_each_pair's_order": {"agree": 1, "disagree": 0, "too_close_to_tell": 2}, "mean_difference": 0.0633, "mean_absolute_difference_as_percent_of_the_mean_size": 0.5, "mean_absolute_difference_in_changes_between_members_as_percent_of_their_mean_size": null}, "B2GP-PLYP-D3(BJ) against ωB97M-V": {"on_each_member's_sign": {"agree": 3, "disagree": 0}, "on_each_pair's_order": {"agree": 1, "disagree": 0, "too_close_to_tell": 2}, "mean_difference": -0.01, "mean_absolute_difference_as_percent_of_the_mean_size": 0.1, "mean_absolute_difference_in_changes_between_members_as_percent_of_their_mean_size": null}, "CCSD(T) against ωB97M-V": {"on_each_member's_sign": {"agree": 3, "disagree": 0}, "on_each_pair's_order": {"agree": 1, "disagree": 0, "too_close_to_tell": 2}, "mean_difference": 0.0, "mean_absolute_difference_as_percent_of_the_mean_size": 0.0, "mean_absolute_difference_in_changes_between_members_as_percent_of_their_mean_size": null}}}, {"quantity": "the threshold at 0 K of dissociative attachment, with the electron on what remains, in eV", "methods_and_checks": ["A threshold is the least energy that an electron has to bring for the parts at rest, with no barrier or resonance calculated, and a negative one means that the step gives out energy. Single points in PySCF, in a triple-zeta basis with diffuse functions (quadruple zeta for CCSD(T)), on ωB97X-D3(BJ) structures, with a shared spin–orbit shift and, unless the value is vertical, zero-point energy. A member may never have been made. Each ion has the lowest form that any start reached. Other isomers weren't searched for, and may lie lower. Thresholds of attachment aren't checked against measurements."], "members": [{"member": "e⁻ + HfF2Cl → HfF2⁻ + Cl", "ωB97M-V": 4.2, "PBE0-D3(BJ)": 4.32, "r²SCAN-D4": 4.52, "B2GP-PLYP-D3(BJ)": 4.27, "CCSD(T)": 4.14}, {"member": "e⁻ + HfFCl2 → HfFCl⁻ + Cl", "ωB97M-V": 3.98, "PBE0-D3(BJ)": 4.13, "r²SCAN-D4": 4.34, "B2GP-PLYP-D3(BJ)": 4.05, "CCSD(T)": 3.93}, {"member": "e⁻ + HfCl3 → HfCl2⁻ + Cl", "ωB97M-V": 3.79, "PBE0-D3(BJ)": 3.96, "r²SCAN-D4": 4.18, "B2GP-PLYP-D3(BJ)": 3.86, "CCSD(T)": 3.75}], "agreement": {"margin": 0.05, "all methods": {"on_each_member's_sign": {"agree": 3, "disagree": 0}, "on_each_pair's_order": {"agree": 3, "disagree": 0}}, "PBE0-D3(BJ) against ωB97M-V": {"on_each_member's_sign": {"agree": 3, "disagree": 0}, "on_each_pair's_order": {"agree": 3, "disagree": 0}, "mean_difference": 0.147, "mean_absolute_difference_as_percent_of_the_mean_size": 3.7, "mean_absolute_difference_in_changes_between_members_as_percent_of_their_mean_size": 12.2}, "r²SCAN-D4 against ωB97M-V": {"on_each_member's_sign": {"agree": 3, "disagree": 0}, "on_each_pair's_order": {"agree": 3, "disagree": 0}, "mean_difference": 0.357, "mean_absolute_difference_as_percent_of_the_mean_size": 8.9, "mean_absolute_difference_in_changes_between_members_as_percent_of_their_mean_size": 17.1}, "B2GP-PLYP-D3(BJ) against ωB97M-V": {"on_each_member's_sign": {"agree": 3, "disagree": 0}, "on_each_pair's_order": {"agree": 3, "disagree": 0}, "mean_difference": 0.07, "mean_absolute_difference_as_percent_of_the_mean_size": 1.8, "mean_absolute_difference_in_changes_between_members_as_percent_of_their_mean_size": 0.0}, "CCSD(T) against ωB97M-V": {"on_each_member's_sign": {"agree": 3, "disagree": 0}, "on_each_pair's_order": {"agree": 3, "disagree": 0}, "mean_difference": -0.05, "mean_absolute_difference_as_percent_of_the_mean_size": 1.3, "mean_absolute_difference_in_changes_between_members_as_percent_of_their_mean_size": 4.9}}}]}